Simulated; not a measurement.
{"formula": "Sc5Pt4Cu", "space_group": "P4/mmm", "property": "Bader charges", "method": {"name": "r²SCAN, with Bader's analysis of the density", "program": "our DFT code", "known_error": "In our tests on over 100 crystals, our DFT code's and VASP's mean charges of an element differed by 0.01 e in the median, and by about 0.3 e at most, in perchlorates, where our DFT code's match a calculation with all the electrons."}, "notes": ["Sites are numbered by element in the order of the structure's list, and are given only where an element's atoms differ by 0.05 e or more.", "A Bader charge is not an oxidation state: in a salt it's usually smaller, and in an alloy it also counts how the atoms share the space.", "Our own script averages the atoms' charges, and gives any maximum of the density on a bond between two like atoms of a non-metal or metalloid to those atoms.", "Electrons between the atoms, as in an electride, count as an atom's unless the density has a maximum there.", "The values leave out spin–orbit coupling."], "structure": {"cell": {"a": 3.304, "c": 16.082}, "sites": [["Sc", "1a", 0, 0, 0], ["Sc", "2g", 0, 0, 0.2006], ["Sc", "2g", 0, 0, 0.4011], ["Pt", "2h", 0.5, 0.5, 0.0998], ["Pt", "2h", 0.5, 0.5, 0.3002], ["Cu", "1d", 0.5, 0.5, 0.5]], "relaxed_in": "r²SCAN", "starting_structure": "a calculated one from the Alexandria database"}, "values": {"mean_charges_e": {"Sc": 1.65, "Pt": -1.73, "Cu": -1.33}, "charges_of_unlike_sites_e": {"Sc1": 1.68, "Sc2": 1.68, "Sc3": 1.6, "Pt1": -1.69, "Pt2": -1.76}, "mean_basin_volumes_Å3": {"Sc": 10.4, "Pt": 25.5, "Cu": 21.7}}, "ground_state": {"method": "r²SCAN", "program": "our DFT code", "energy_above_hull_meV_per_atom": 27, "magnetic_order": "none"}, "run_times": {"this_property": ["Our DFT code, r²SCAN single point with Bader charges (10 atoms, 484 k-points): 27 s on 4 vCPUs (AMD EPYC)."]}}